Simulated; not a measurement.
{"formula": "MgZnSe2", "space_group": "Pmc2_1", "property": "second-order optical susceptibility", "method": {"name": "r²SCAN perturbation theory to third order, for the electrons at low frequency with the ions held, on the structure from r²SCAN+rVV10", "program": "The DFT code, with our own scripts for the figures over directions", "known_error": "In our tests on 17 crystals with gaps over 1.5 eV in r²SCAN, a main entry was typically 15% from the one measured with infrared light and at worst 3 times it, in NaNO₂, and small entries were far rougher."}, "notes": ["The response has local fields but no excitons, and keeps r²SCAN's own gap, which is about 2.5 eV on its k-mesh, though a mesh can miss the band edges.", "d is half of χ⁽²⁾, in Voigt's notation with x, y and z along a, b and c. Symmetry, and Kleinman's at low frequency, gives the entries that aren't listed, and all change sign in the inverted crystal.", "A powder's d is Kurtz and Perry's root mean square over orientations, which ignores phase matching. The largest d is a size, without its sign.", "Miller's ratio is the powder's d over the cube of the mean linear susceptibility.", "The remaining notes are on the crystal's structure and ground state.", "The gap in r²SCAN+rVV10 is typically 20 to 30% too narrow, by our tests."], "structure": {"cell": {"a": 4.081, "b": 7.11, "c": 6.685}, "sites": [["Mg", "2a", 0, 0.1706, 0], ["Zn", "2b", 0.5, 0.3363, 0.4994], ["Se", "2a", 0, 0.1738, 0.3841], ["Se", "2b", 0.5, 0.3436, 0.8662]], "relaxed_in": "r²SCAN+rVV10", "starting_structure": "a calculated one from the Alexandria database"}, "values": {"powder_d_pm_per_V": 4.65, "largest_d_with_pump_and_harmonic_polarised_alike_pm_per_V": 8.87, "light_polarised_for_that_d": "along c", "d_pm_per_V": {"d33": 8.87, "d32": -4.39, "d31": -3.88}, "refractive_indices_for_light_polarised": {"along a": 2.281, "along b": 2.251, "along c": 2.283}, "miller_ratio_pm_per_V": 0.065}, "ground_state": {"method": "r²SCAN+rVV10", "program": "dft", "energy_above_hull_meV_per_atom": 27, "magnetic_order": "none"}, "run_times": {"this_property": ["r²SCAN DFPT Raman tensors and χ⁽²⁾ with their ground state (8 atoms, 96 k-points, 360-point k-mesh for the density and further k-points of its own for the field's response): 3.9 min on 16 vCPUs (AMD EPYC)."]}}